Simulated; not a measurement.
{"material": "amorphous SiO₂/largely crystalline HfO₂ with an oxide layer of 75% Ba and 25% Po", "family": "dipole layers between amorphous silica and largely crystalline hafnia", "design": {"dopant": "Ba", "codopant": "Po", "share": 25}, "added_cations_1e14_per_cm2": {"Ba": 5.44, "Po": 1.81}, "method": "Learned potentials made this structure. NEP89 quenched the two films, and PET-MAD relaxed them, and then, with every mass set to 25 u, melted the middle of the stack at 5000 K, held it at 3200 K for 4.5 ps, cooled it to 1400 K in 9 ps and then to 100 K, and relaxed it. r²SCAN at 500 eV (PAW, Γ point, dipole correction) then relaxed it for up to 12 steps, towards 0.12 eV/Å. Atoms tagged 0 stayed where the potentials put them, and those tagged 2 moved as one body. The undoped stacks' and crystalline oxides' values were calculated beforehand in the DFT code, with the same PAW files. A threshold shift is the vacuum step of a blank, which is the same stack with a layer of HfO₂, less this stack's.", "check_against_measurements": "This method missed its check: for six elements, differences between mean shifts were 0.32 V off, where 0.25 was allowed and predicting no change gives 0.44. That supports a large change's direction, and not its size. The other quantities are unchecked. No measured shift was compared for Ba. No measured shift was compared for Po.", "limits": "There is no silicon channel, gate metal or fixed charge, and the layer was put at the interface by hand. The potentials have no explicit long-range electrostatics. PET-MAD's energies favour large dipoles more than r²SCAN's do, so it probably exaggerates differences between layers. The slab's free faces can set its gap. The melt's height is fixed by an assumed volume for each oxide, which the added thickness mostly repeats.", "note": "This is one small glass. Its step scatters from glass to glass by 0.6 to 1.2 V, depending on the layer, so only the mean of many is a prediction. A state's shares are as the DFT code divides it among the atoms, and another division would give other shares.", "zero_of_the_shifts": "The blank only adds HfO₂ to HfO₂, which should shift nothing, yet its vacuum step lies 0.26 ± 0.05 V from that of the stack with no layer, for an unknown cause. So the zero of these shifts is unsure by about that much, and those from the blank were mostly more negative than the measured ones.", "threshold_shift_of_all_cells_V": {"mean": -1.208, "standard_error": 0.083, "cells": 128, "mean_from_the_stack_with_no_layer": -0.944}, "r2SCAN": {"vacuum_step_hafnia_less_silica_eV": -0.925, "slab_gap_eV": 3.198, "highest_filled_state_shares": {"Si": 0.03, "O": 0.91, "Hf": 0.0, "Po": 0.05, "Ba": 0.01}, "lowest_empty_state_shares": {"Si": 0.01, "O": 0.47, "Hf": 0.03, "Po": 0.47, "Ba": 0.02}, "threshold_shift_V": -1.157, "largest_force_left_eV_per_angstrom": 0.097, "dopants": {"Ba": {"effective_coordination_number": 5.18, "oxygen_bond_angstrom": 2.646, "share_of_its_oxygens_on_Si": 0.68, "share_of_its_oxygens_on_Hf": 0.43}, "Po": {"effective_coordination_number": 4.51, "oxygen_bond_angstrom": 2.143, "share_of_its_oxygens_on_Si": 0.8, "share_of_its_oxygens_on_Hf": 0.3}}, "Si_O_Si_bridges": 38, "oxygens_on_one_Si": 20, "O_O_bonds": 0}, "structure_from_the_learned_potentials": {"cell_angstrom": [10.5, 10.5, 30.0], "elements": "Si Si Si O O Si O Si O O O O O Si O Si O Si O O O Si O O Si O O O O O Si Si Si O Si Si O Si O O O O Si O Si O O O O O Si Si O O O Si Si O O O Si O O Si O O O O O O O O Hf O O O Hf O O O O O O O O O O O Hf Hf O O O O Hf O Hf Hf Hf Hf Hf O O O O Hf O Hf O Hf Hf O O O O Hf O O Hf O Hf Hf Hf O O Hf Hf O Hf Hf O O O O Hf O O O O O O O O O Po O Ba O Ba Po O O O Ba O O Ba Ba O Ba O O", "tags": "100000100111101010100010000011111100110000011010001111111110111101101000122212212212222111111221112121211212122211211122211221112212212111221221111111111111111111", "positions_angstrom": [[0.56, 3.016, 12.149], [4.351, 6.326, 8.95], [2.448, 8.462, 8.101], [2.838, 4.144, 6.261], [7.627, 9.33, 5.403], [5.653, 1.527, 7.85], [5.206, 0.675, 9.149], [7.677, 0.293, 6.098], [6.146, 0.677, 6.531], [10.307, 6.587, 14.157], [7.716, 6.235, 10.101], [4.16, 6.402, 10.56], [3.81, 7.339, 12.867], [7.079, 5.138, 6.203], [7.417, 3.528, 10.727], [1.261, 4.443, 6.511], [1.198, 3.536, 10.715], [0.442, 7.311, 6.452], [4.58, 9.013, 10.755], [1.574, 8.473, 6.718], [0.241, 3.421, 5.71], [9.214, 2.897, 6.026], [8.675, 5.178, 12.238], [8.537, 1.519, 5.367], [8.112, 7.9, 6.033], [5.745, 7.101, 8.792], [7.882, 7.853, 7.654], [10.353, 6.924, 7.903], [1.038, 6.058, 10.122], [0.353, 9.312, 16.308], [0.228, 7.337, 9.472], [8.137, 2.167, 11.245], [8.302, 4.876, 10.723], [1.668, 1.928, 12.543], [7.291, 6.694, 8.643], [4.309, 4.074, 6.94], [7.27, 6.085, 14.413], [10.374, 0.318, 15.962], [3.362, 9.729, 8.449], [4.557, 2.524, 7.252], [8.149, 4.062, 5.642], [8.451, 0.153, 7.515], [8.473, 1.536, 8.384], [9.512, 0.322, 14.611], [4.084, 10.242, 9.833], [7.405, 5.312, 7.795], [1.394, 8.489, 9.337], [3.285, 7.091, 8.015], [7.002, 2.208, 8.454], [9.685, 7.836, 5.599], [4.779, 7.62, 11.634], [6.724, 4.604, 14.642], [9.656, 7.925, 10.446], [0.655, 4.208, 13.195], [5.483, 4.032, 13.775], [8.209, 9.98, 14.06], [2.867, 0.802, 12.409], [8.775, 1.284, 9.963], [0.01, 9.869, 19.166], [4.376, 4.826, 8.374], [0.56, 5.212, 14.522], [9.588, 2.374, 12.018], [9.534, 1.173, 17.127], [0.577, 4.588, 9.649], [0.984, 4.418, 8.131], [4.164, 1.402, 13.173], [3.141, 0.69, 10.767], [9.368, 2.627, 7.624], [7.048, 1.537, 12.201], [7.318, 6.586, 5.469], [1.026, 5.926, 5.873], [5.529, 4.662, 6.014], [3.792, 8.202, 19.03], [3.821, 6.347, 22.811], [6.308, 1.101, 24.57], [3.821, 9.847, 22.812], [9.151, 6.786, 19.778], [6.35, 6.348, 22.613], [1.103, 6.343, 22.634], [9.23, 7.73, 18.052], [6.307, 4.599, 24.567], [3.508, 1.094, 24.63], [7.725, 10.431, 19.212], [8.748, 8.095, 24.633], [1.062, 4.594, 24.59], [6.308, 8.104, 24.563], [9.077, 2.84, 22.818], [2.634, 7.546, 17.434], [6.369, 9.691, 20.375], [5.981, 1.868, 13.855], [2.53, 4.534, 20.258], [10.401, 1.113, 21.006], [1.18, 1.276, 15.855], [6.35, 9.854, 22.609], [2.36, 6.345, 24.213], [5.439, 1.055, 20.881], [0.58, 2.892, 16.915], [1.529, 6.19, 20.659], [10.195, 1.092, 23.113], [6.241, 2.842, 20.436], [7.601, 9.846, 24.198], [5.044, 6.613, 18.722], [1.104, 9.846, 22.632], [9.501, 4.435, 9.739], [5.562, 3.052, 18.52], [2.359, 2.843, 24.213], [2.409, 8.053, 20.535], [10.192, 4.592, 23.116], [5.227, 9.521, 18.688], [7.6, 6.345, 24.2], [2.359, 9.845, 24.214], [9.077, 9.843, 22.816], [5.011, 8.109, 20.944], [6.34, 4.764, 16.301], [6.352, 2.844, 22.61], [1.273, 3.026, 20.507], [0.102, 2.776, 18.879], [7.51, 7.917, 20.351], [7.6, 2.842, 24.199], [3.508, 8.095, 24.63], [4.939, 4.597, 23.094], [1.465, 10.108, 20.522], [6.112, 6.329, 20.409], [1.105, 2.839, 22.631], [3.823, 2.846, 22.814], [9.302, 1.083, 19.249], [0.756, 8.34, 18.0], [5.498, 2.018, 15.984], [4.938, 8.098, 23.092], [4.94, 1.097, 23.093], [6.31, 7.413, 12.048], [1.064, 8.096, 24.59], [8.746, 4.592, 24.631], [10.485, 4.741, 21.015], [10.193, 8.095, 23.115], [7.68, 5.424, 19.616], [8.033, 2.533, 19.839], [10.424, 4.344, 15.758], [1.064, 1.096, 24.59], [8.75, 1.091, 24.632], [5.297, 4.564, 21.006], [9.078, 6.344, 22.821], [3.507, 4.596, 24.628], [2.36, 3.226, 17.421], [8.312, 7.209, 12.924], [10.329, 7.826, 21.051], [3.679, 5.17, 16.972], [2.415, 1.346, 20.347], [0.083, 10.126, 11.215], [6.986, 2.894, 16.993], [2.137, 5.505, 14.814], [2.19, 9.959, 12.882], [8.503, 9.647, 12.524], [3.744, 1.164, 17.822], [7.592, 3.206, 14.768], [0.619, 6.436, 18.921], [3.346, 4.798, 12.542], [7.102, 7.671, 16.848], [6.865, 0.232, 14.545], [2.122, 8.147, 14.547], [2.378, 9.704, 18.677], [8.136, 8.502, 14.751]]}, "structure_after_r2SCAN": {"cell_angstrom": [10.5, 10.5, 30.0], "elements": "Si Si Si O O Si O Si O O O O O Si O Si O Si O O O Si O O Si O O O O O Si Si Si O Si Si O Si O O O O Si O Si O O O O O Si Si O O O Si Si O O O Si O O Si O O O O O O O O Hf O O O Hf O O O O O O O O O O O Hf Hf O O O O Hf O Hf Hf Hf Hf Hf O O O O Hf O Hf O Hf Hf O O O O Hf O O Hf O Hf Hf Hf O O Hf Hf O Hf Hf O O O O Hf O O O O O O O O O Po O Ba O Ba Po O O O Ba O O Ba Ba O Ba O O", "tags": "100000100111101010100010000011111100110000011010001111111110111101101000122212212212222111111221112121211212122211211122211221112212212111221221111111111111111111", "positions_angstrom": [[0.578, 3.023, 12.149], [4.351, 6.326, 8.95], [2.448, 8.462, 8.101], [2.838, 4.144, 6.261], [7.627, 9.33, 5.403], [5.653, 1.527, 7.85], [5.2, 0.681, 9.151], [7.677, 0.293, 6.098], [6.146, 0.677, 6.531], [10.309, 6.609, 14.126], [7.709, 6.248, 10.106], [4.165, 6.401, 10.562], [3.788, 7.355, 12.865], [7.079, 5.138, 6.203], [7.435, 3.543, 10.717], [1.261, 4.443, 6.511], [1.225, 3.538, 10.715], [0.442, 7.311, 6.452], [4.596, 9.011, 10.748], [1.574, 8.473, 6.718], [0.241, 3.421, 5.71], [9.214, 2.897, 6.026], [8.658, 5.195, 12.257], [8.537, 1.519, 5.367], [8.112, 7.9, 6.033], [5.745, 7.101, 8.792], [7.882, 7.853, 7.654], [10.353, 6.924, 7.903], [1.102, 6.066, 10.101], [0.298, 9.301, 16.33], [0.245, 7.33, 9.476], [8.149, 2.187, 11.25], [8.312, 4.902, 10.74], [1.675, 1.932, 12.558], [7.291, 6.694, 8.643], [4.309, 4.074, 6.94], [7.24, 6.024, 14.486], [10.291, 0.301, 15.993], [3.362, 9.729, 8.449], [4.557, 2.524, 7.252], [8.149, 4.062, 5.642], [8.451, 0.153, 7.515], [8.473, 1.536, 8.384], [9.464, 0.284, 14.616], [4.081, 10.239, 9.832], [7.405, 5.312, 7.795], [1.388, 8.501, 9.332], [3.285, 7.091, 8.015], [7.002, 2.208, 8.454], [9.685, 7.836, 5.599], [4.771, 7.623, 11.639], [6.691, 4.549, 14.73], [9.682, 7.87, 10.488], [0.65, 4.225, 13.186], [5.46, 4.004, 13.824], [8.155, 9.932, 14.102], [2.861, 0.791, 12.409], [8.772, 1.29, 9.967], [-0.14, 9.806, 19.204], [4.376, 4.826, 8.374], [0.55, 5.228, 14.513], [9.605, 2.384, 12.01], [9.407, 1.106, 17.15], [0.608, 4.599, 9.656], [0.984, 4.418, 8.131], [4.172, 1.375, 13.153], [3.122, 0.669, 10.767], [9.368, 2.627, 7.624], [7.076, 1.562, 12.23], [7.318, 6.586, 5.469], [1.026, 5.926, 5.873], [5.529, 4.662, 6.014], [3.649, 8.141, 19.103], [3.676, 6.274, 22.878], [6.163, 1.028, 24.637], [3.676, 9.773, 22.879], [8.997, 6.771, 19.789], [6.206, 6.274, 22.68], [0.958, 6.27, 22.701], [9.091, 7.703, 18.055], [6.162, 4.525, 24.634], [3.364, 1.02, 24.698], [7.558, 10.403, 19.254], [8.603, 8.022, 24.7], [0.918, 4.52, 24.657], [6.163, 8.03, 24.63], [8.932, 2.767, 22.886], [2.517, 7.503, 17.465], [6.216, 9.644, 20.429], [5.972, 1.853, 13.876], [2.365, 4.471, 20.349], [10.232, 1.041, 21.057], [1.078, 1.289, 15.905], [6.205, 9.781, 22.676], [2.215, 6.271, 24.28], [5.291, 0.992, 20.946], [0.455, 2.9, 16.956], [1.357, 6.132, 20.725], [10.05, 1.019, 23.18], [6.097, 2.771, 20.504], [7.456, 9.772, 24.265], [4.905, 6.558, 18.773], [0.96, 9.772, 22.7], [9.53, 4.484, 9.77], [5.396, 2.971, 18.577], [2.214, 2.769, 24.28], [2.266, 7.979, 20.609], [10.047, 4.518, 23.183], [5.064, 9.477, 18.748], [7.456, 6.272, 24.267], [2.215, 9.771, 24.281], [8.932, 9.77, 22.884], [4.871, 8.05, 20.996], [6.244, 4.708, 16.374], [6.207, 2.77, 22.678], [1.111, 2.964, 20.572], [-0.033, 2.711, 18.917], [7.364, 7.884, 20.39], [7.455, 2.768, 24.266], [3.363, 8.021, 24.697], [4.794, 4.523, 23.161], [1.296, 10.035, 20.587], [5.98, 6.273, 20.458], [0.96, 2.765, 22.698], [3.678, 2.772, 22.882], [9.159, 1.026, 19.282], [0.631, 8.294, 18.018], [5.373, 1.963, 16.004], [4.793, 8.025, 23.159], [4.795, 1.023, 23.16], [6.297, 7.404, 12.08], [0.919, 8.022, 24.658], [8.602, 4.518, 24.698], [10.333, 4.664, 21.078], [10.048, 8.021, 23.182], [7.536, 5.41, 19.598], [7.877, 2.485, 19.859], [10.41, 4.389, 15.764], [0.919, 1.023, 24.657], [8.605, 1.018, 24.699], [5.181, 4.507, 21.06], [8.933, 6.271, 22.888], [3.362, 4.523, 24.695], [2.219, 3.224, 17.486], [8.26, 7.18, 12.999], [10.178, 7.753, 21.111], [3.581, 5.13, 17.0], [2.244, 1.272, 20.398], [0.036, 10.092, 11.285], [6.796, 2.827, 17.083], [2.128, 5.522, 14.797], [2.167, 9.96, 12.896], [8.456, 9.554, 12.572], [3.556, 1.108, 17.872], [7.545, 3.15, 14.86], [0.474, 6.402, 18.97], [3.359, 4.799, 12.557], [6.946, 7.631, 16.895], [6.815, 0.203, 14.564], [2.095, 8.149, 14.574], [2.226, 9.628, 18.75], [8.073, 8.469, 14.819]]}, "run_times": ["melt and quench of 2 cells with the learned potential PET-MAD, 64 runs (162 atoms): 1,970 to 12,846 s each on 4 vCPUs (AMD EPYC, Intel Xeon).", "r²SCAN relaxation, 128 runs (162 atoms): 371 to 2,532 s each on 16 vCPUs (AMD EPYC, Intel Xeon).", "HSE06 single point, 4 runs (162 atoms): 584 to 1,464 s each on 16 vCPUs (AMD EPYC, Intel Xeon)."]}